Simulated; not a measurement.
{"formula": "MgCd2ZnTe4", "space_group": "I-4", "property": "self-trapping of a carrier as a small polaron", "of": {"carrier": "hole"}, "method": {"name": "r²SCAN+rVV10 supercell at one k-point, searched from several distortions in PBEsol, with the carrier's self-interaction avoided by taking its energy from an orbital of the distorted, neutral cell and its forces from a run with a twentieth of it", "program": "VASP 6.6.1, with our DFT code for the permittivities", "known_error": "In 34 cases in oxides and halides, of which only three were free holes, it agreed with measurement on whether a carrier traps itself."}, "notes": ["A starting distortion around a single atom was calculated for Te, and for no other element.", "Only a few of the crystal's bonds and sites were distorted, so a trap elsewhere isn't ruled out.", "The values leave out spin–orbit coupling.", "The remaining notes are on the crystal's structure and ground state.", "The gap in r²SCAN+rVV10 is typically 20 to 30% too narrow, by our tests.", "With spin–orbit coupling a gap in r²SCAN+rVV10 is usually too narrow, so it needn't be nearer the real one than the gap without."], "structure": {"cell": {"a": 6.387, "c": 12.766}, "sites": [["Mg", "2a", 0, 0, 0], ["Cd", "2b", 0, 0, 0.5], ["Cd", "2c", 0, 0.5, 0.25], ["Zn", "2d", 0, 0.5, 0.75], ["Te", "8g", 0.2345, 0.2593, 0.8711]], "relaxed_in": "r²SCAN+rVV10", "starting_structure": "a calculated one from the Open Quantum Materials Database"}, "values": {"trapping_energy_eV": 0.0}, "ground_state": {"method": "r²SCAN+rVV10", "program": "our DFT code", "energy_above_hull_meV_per_atom": 8, "magnetic_order": "none"}, "notes_on_the_results": {"notes": ["The supercell has 48 atoms, and its images lie 11.9 Å apart. In that cell, at one mean-value k-point, away from Γ, VASP relaxed three starting distortions with PBEsol, in which none bound the hole, and then the likeliest of them with r²SCAN+rVV10. In r²SCAN+rVV10, at that k-point, the undistorted cell's highest filled orbital is 85% on Te, 8% on Cd and 5% on Zn, counting only what lies within spheres about the atoms.", "No self-trapped hole was found. From the likeliest starting structure it spread too far to count as localised in both functionals, even when the forces that it exerts on the atoms were artificially increased. So the trapping energy is given as 0. A large polaron, wider than the cell, isn't ruled out."]}, "run_times": {"this_property": ["Our DFT code, r²SCAN single point, 2 runs (8 atoms): 14 s (128 k-points) and 20 s (32 k-points) on 4 vCPUs.", "Our DFT code, r²SCAN single point with band energies (8 atoms, 32 k-points, bands at 49 k-points): 5 s on 16 vCPUs (AMD EPYC).", "Our DFT code, r²SCAN single point with band energies (8 atoms, 32 k-points, bands at 13 k-points): 12 s on 4 vCPUs (Intel Xeon 6975P-C).", "Our DFT code, r²SCAN DFPT Γ-point phonons, permittivity and Born charges with their ground state (8 atoms, 75 k-points, 7×7×7 k-mesh for the density and further k-points of its own for the field's response): 3.4 min on 4 vCPUs (Intel Xeon 6975P-C)."]}}